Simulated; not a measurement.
{"formula": "LiAgCeBr6", "space_group": "P-31c", "property": "spin–orbit splittings at the band edges", "method": {"name": "r²SCAN with spin–orbit coupling", "program": "dft", "known_error": "In our tests on 11 semiconductors with no atom heavier than tellurium, r²SCAN's split-off energies were typically 5% under the measured ones (in Carrier and Wei, arXiv:cond-mat/0403409), while its gaps are usually too narrow, and its spin splittings have had only one test against measurement (Sakano et al., arXiv:1205.3005)."}, "notes": ["The bands, and so the gap, were made self-consistent with spin–orbit coupling, with no atom moved.", "The crystal has an inversion, which with time reversal keeps every level twofold, so no band's spins are split.", "The remaining notes are on the crystal's structure and ground state.", "r²SCAN leaves the 4f electron of trivalent Ce at the Fermi level, which can make an insulator a metal. A partly filled 4f shell has several states in r²SCAN, and a calculation can end in one that is up to 0.1 eV per atom above the lowest.", "r²SCAN+rVV10 puts Cu's and Ag's filled d levels too high, so such a compound's gap is typically 1 to 2 eV too narrow, and can close."], "caution": "The crystal's structure or ground state is in some doubt; see the notes after the results.", "structure": {"cell": {"a": 6.87, "c": 12.632}, "sites": [["Li", "2c", "1/3", "2/3", 0.25], ["Ag", "2b", 0, 0, 0], ["Ce", "2d", "2/3", "1/3", 0.25], ["Br", "12i", 0.0074, 0.3462, 0.125]], "relaxed_in": "r²SCAN+rVV10", "starting_structure": "a calculated one from the Alexandria database"}, "values": {"r²SCAN_gap_without_the_coupling_eV": 0.89, "r²SCAN_gap_with_the_coupling_eV": 0.81, "valence_top_at": "M", "conduction_bottom_at": "Γ", "valence_spin_splitting_meV": 0, "valence_spin_splitting_coefficient_α_eV_Å": 0, "conduction_spin_splitting_meV": 0, "conduction_spin_splitting_coefficient_α_eV_Å": 0}, "ground_state": {"method": "r²SCAN+rVV10", "program": "dft", "energy_above_hull_meV_per_atom": 10, "magnetic_order": "none"}, "notes_on_the_results": {"notes": ["Without the coupling, neither edge is a threefold level that lies clear of the other bands, so no split-off energy is given.", "The remaining notes are on the crystal's structure and ground state.", "Its Ce comes out tetravalent, with no moment, which is doubtful in a compound without N, O, F or Cl: in our tests Ce was trivalent in all 30 such compounds that had a gap and a measured structure, though most of their formulas ask for that. So the real crystal, if it exists, may have moments on Ce, and then a narrower gap or none, whatever the method's usual error."]}, "run_times": {"this_property": ["r²SCAN single point, 2 runs (18 atoms): 10 s (75 k-points) and 24 s (32 k-points) on 4 vCPUs.", "r²SCAN single point with band energies (18 atoms, 48 k-points, bands at 52 k-points): 10 s on 16 vCPUs (AMD EPYC).", "r²SCAN single point with band energies (18 atoms, 48 k-points, bands at 12 k-points): 26 s on 4 vCPUs (Intel Xeon).", "r²SCAN+SOC single point with band energies (18 atoms, 48 k-points, with a search for the band edges over many further k-points): 31 s on 16 vCPUs (Intel Xeon).", "Together these used 15 vCPU-minutes."]}}